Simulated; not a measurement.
{"formula": "WS2", "space_group": "P6_3/mmc", "property": "point defect", "of": {"defect": "Sb on S's site"}, "method": {"name": "r²SCAN+rVV10 supercell at one k-point, searched from several starting structures in PBEsol, corrected for its size, and set against HSE06's band edges, with the energies of the states that are stable or nearly so from a larger supercell of 114 atoms", "program": "VASP 6.6.1, with our DFT code for the band edges and the permittivity, and pydefect 0.10.1 for the correction", "known_error": "This sort of defect wasn't checked systematically, but donors' levels deeper than 0.1 eV were 0.4 eV from measured ones on average, and anion vacancies' 0.6 eV; formation energies were 0.5 eV off for Schottky and Frenkel pairs, nearly all in halides, and a like calculation of neutral oxygen vacancies was 0.8 eV off; those tests had no larger supercell."}, "notes": ["Charges from +1 to −1 were calculated, in a supercell of 54 atoms whose images lie 9.5 Å apart. There, at one mean-value k-point, away from Γ, VASP relaxed ten defect structures with PBEsol, and then, with r²SCAN+rVV10, the best at each charge that the defect held. A relaxation stops, often at its first step in the second functional, once it is predicted to gain under 4 meV more in the first or 8 meV in the second, and that gain is counted. One that runs out of steps may have up to 50 meV left. The size correction (after Kumagai and Oba) uses a static permittivity of 5.4 to 13.3 by axis.", "Only the nearest neighbours are listed, so longer bonds may be left out.", "The remaining notes are on the crystal's structure and ground state.", "The gap in r²SCAN+rVV10 is typically 20 to 30% too narrow, by our tests."], "caution": "Some of these results are doubtful; see the notes after them.", "values": {"host_band_gap_eV": 1.58, "stable_charges": [0, -1], "transition_levels": [{"charges": "0/-1", "above_valence_band_eV": 0.09, "below_conduction_band_eV": 1.48, "kind": "shallow acceptor"}], "formation_energy_with_fermi_level_at_valence_band_top_eV": {"0": 1.68, "-1": 1.77}, "formation_energy_with_fermi_level_in_mid_gap_eV": 0.98, "growth_for_these_energies": {"favours_the_defect": "most", "chemical_potentials_from_elements_at_0_K_eV": {"Sb": 0.0, "S": -1.38}, "in_equilibrium_with": ["elemental Sb", "elemental W"]}}, "structure": {"cell": {"a": 3.17, "c": 12.492}, "sites": [["W", "2c", "1/3", "2/3", 0.25], ["S", "4f", "1/3", "2/3", 0.6249]], "relaxed_in": "r²SCAN+rVV10", "starting_structure": "a measured one from the Crystallography Open Database"}, "ground_state": {"method": "r²SCAN+rVV10", "program": "our DFT code", "energy_above_hull_meV_per_atom": 0, "magnetic_order": "none"}, "notes_on_the_results": {"notes": ["Aligned by the mean electrostatic potential, HSE06's valence-band top lies 0.23 eV below r²SCAN+rVV10's, and its conduction-band bottom 0.20 eV above r²SCAN+rVV10's, whose gap is 1.15 eV with the supercell's settings. These values leave out spin–orbit coupling, which narrows the ground state's gap by 0.05 eV. Unless it is said below, a deep level stays put while those edges move, so its depth changes by that edge's shift.", "With r²SCAN+rVV10, VASP also relaxed the states that are stable or nearly so in a larger supercell, of 114 atoms whose images lie 13.8 Å apart, and corrected them likewise. That changed their energies by −0.01 eV at 0 and −0.04 eV at −1. The results include those changes, while the structures and any other state's energy are the first cell's. Counting from the valence-band top, the first cell alone gave (0/−1) shallow, about 0.094 eV from the valence-band top by a hydrogen-like model.", "The level (0/−1) is shallow: no deeper state of its hole was found by a search that began in PBEsol, and a hydrogen-like model with a calculated band mass of 0.67 free-electron masses binds it by roughly 0.094 eV.", "At a charge of −1, it has 3 W at 2.73 Å and 9 S at 3.20 to 3.32 Å, where S had 3 W at 2.41 Å and 6 S at 3.17 Å, and lies 0.4 Å off the site.", "With the Fermi level at the valence-band top, the formation energy is 2.03 eV at a charge of +1. By these runs that charge is never stable, and in a larger cell the defect may not keep it.", "The supercell's shape and volume were held, and the strain around this Sb reaches its images, so the formation energies may be too high or too low.", "The functionals r²SCAN+rVV10 and HSE06 agree that this defect can turn negative (an acceptor level), and that it is stable at a charge of 0 and −1. A level counts here however deep it is, and needn't dope the crystal. No level has a value in two of them. These results aren't independent: the hybrid starts from r²SCAN+rVV10's structures and spins and tries no other charge, and r²SCAN+rVV10 takes HSE06's band edges. The defect wasn't calculated in DD-RSH-CAM.", "Across a series of dopants on S's site in this crystal, r²SCAN+rVV10 and HSE06 agree on the trend of the levels that both give as values. Among 6 dopants, 13 pairs of those levels have the same charges and lie at least 5% of the gap apart in some functional, and both put 13 of these pairs in the same order. That leaves out any level that one of them doesn't settle, on which they may agree less. On whether a dopant can turn positive, negative, both or neither anywhere in the gap, they agree for 9 of the 9 whose stable charges both give. DD-RSH-CAM has too few of those levels to be compared."]}, "run_times": {"this_property": ["Our DFT code, r²SCAN single point, 2 runs (6 atoms): 5 s (98 k-points) and 5 s (432 k-points) on 4 vCPUs (AMD EPYC).", "Our DFT code, r²SCAN single point with band energies, 4 runs (6 atoms): from 4 s (98 k-points, bands at 7 k-points) to 5 s (98 k-points, bands at 21 k-points) on 4 vCPUs (AMD EPYC), summing to 18 s.", "Our DFT code, HSE06 single point with band energies (6 atoms, 243 k-points, bands at 4 k-points): 33 s on 16 vCPUs (AMD EPYC).", "Our DFT code, r²SCAN DFPT Γ-point phonons, permittivity and Born charges with their ground state (6 atoms, 243 k-points, further k-points of its own for the field's response): 18 s on 16 vCPUs (AMD EPYC).", "pydefect, finite-size charge corrections, 13 runs: 2 to 3 s each on 4 vCPUs (Intel Xeon), summing to 29 s.", "Its runs, timed or not, include those on the perfect crystal, and any on an element, but not those behind its hull of competing phases."]}}